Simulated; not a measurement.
{"material": "amorphous SiO₂/largely crystalline HfO₂ with an oxide layer of 75% In and 25% Ti", "family": "dipole layers between amorphous silica and largely crystalline hafnia", "design": {"dopant": "In", "codopant": "Ti", "share": 25}, "added_cations_1e14_per_cm2": {"In": 5.44, "Ti": 1.81}, "method": "Learned potentials made this structure. NEP89 quenched the two films, and PET-MAD relaxed them, and then, with every mass set to 25 u, melted the middle of the stack at 5000 K, held it at 3200 K for 4.5 ps, cooled it to 1400 K in 9 ps and then to 100 K, and relaxed it. r²SCAN at 500 eV (PAW, Γ point, dipole correction) then relaxed it for up to 12 steps, towards 0.12 eV/Å. Atoms tagged 0 stayed where the potentials put them, and those tagged 2 moved as one body. The undoped stacks' and crystalline oxides' values were calculated beforehand in the DFT code, with the same PAW files. A threshold shift is the vacuum step of a blank, which is the same stack with a layer of HfO₂, less this stack's.", "check_against_measurements": "This method missed its check: for six elements, differences between mean shifts were 0.32 V off, where 0.25 was allowed and predicting no change gives 0.44. That supports a large change's direction, and not its size. The other quantities are unchecked. No measured shift was compared for In. Measured with Ti alone, in other stacks: about +0.25 V for 1 nm of its oxide (Maeng et al., Applied Physics Letters 96, 082905, 2010).", "limits": "There is no silicon channel, gate metal or fixed charge, and the layer was put at the interface by hand. The potentials have no explicit long-range electrostatics. PET-MAD's energies favour large dipoles more than r²SCAN's do, so it probably exaggerates differences between layers. The slab's free faces can set its gap. The melt's height is fixed by an assumed volume for each oxide, which the added thickness mostly repeats.", "note": "This is one small glass. Its step scatters from glass to glass by 0.6 to 1.2 V, depending on the layer, so only the mean of many is a prediction. A state's shares are as the DFT code divides it among the atoms, and another division would give other shares.", "zero_of_the_shifts": "The blank only adds HfO₂ to HfO₂, which should shift nothing, yet its vacuum step lies 0.26 ± 0.05 V from that of the stack with no layer, for an unknown cause. So the zero of these shifts is unsure by about that much, and those from the blank were mostly more negative than the measured ones. This layer's mean shift is negative from the blank and positive from the stack with no layer, so the calculation doesn't show which way it moves a threshold.", "threshold_shift_of_all_cells_V": {"mean": -0.043, "standard_error": 0.065, "cells": 127, "mean_from_the_stack_with_no_layer": 0.22}, "r2SCAN": {"vacuum_step_hafnia_less_silica_eV": -1.781, "slab_gap_eV": 2.865, "highest_filled_state_shares": {"O": 0.95, "Si": 0.01, "Hf": 0.03, "In": 0.01, "Ti": 0.0}, "lowest_empty_state_shares": {"O": 0.42, "Si": 0.02, "Hf": 0.02, "In": 0.34, "Ti": 0.19}, "threshold_shift_V": 0.415, "largest_force_left_eV_per_angstrom": 0.087, "dopants": {"In": {"effective_coordination_number": 4.62, "oxygen_bond_angstrom": 2.132, "share_of_its_oxygens_on_Si": 0.5, "share_of_its_oxygens_on_Hf": 0.54}, "Ti": {"effective_coordination_number": 4.43, "oxygen_bond_angstrom": 1.881, "share_of_its_oxygens_on_Si": 0.38, "share_of_its_oxygens_on_Hf": 0.38}}, "Si_O_Si_bridges": 40, "oxygens_on_one_Si": 16, "O_O_bonds": 0}, "structure_from_the_learned_potentials": {"cell_angstrom": [10.5, 10.5, 29.0], "elements": "O O O O O Si Si O Si Si Si Si O O O O O O Si O O O Si O Si Si O Si Si O O O O O O Si O O O O Si O O O O Si Si Si O O O Si Si Si O O O O O O O Si O O O Si O O Si Si O O Hf O O O Hf Hf O O O O Hf O O Hf O O Hf O Hf O O O Hf O O O O O Hf Hf O O O O O O O Hf O O O O O O O Hf Hf Hf Hf O O O O O Hf O O Hf Hf O O Hf Hf O O Hf Hf O Hf Hf O O In O In O O O In In In O Ti O O O Ti O O O In O O", "tags": "000111011101001011000011101100111010001100010100101011000010011110001111122112112121112111222211122221122222211211121122211122222212112112111221111111111111111111111", "positions_angstrom": [[0.65, 7.372, 8.659], [7.923, 1.244, 8.888], [8.606, 9.774, 5.875], [1.127, 1.373, 11.248], [2.825, 9.826, 10.709], [7.988, 6.57, 9.994], [7.054, 9.508, 6.317], [6.72, 6.64, 10.998], [8.148, 2.824, 9.292], [6.548, 6.16, 12.549], [3.577, 5.791, 7.25], [2.185, 0.711, 16.412], [9.646, 9.429, 8.182], [1.666, 3.479, 5.323], [8.899, 7.898, 10.166], [0.365, 2.667, 7.421], [0.083, 3.49, 12.469], [3.819, 7.33, 10.631], [6.63, 6.561, 7.053], [2.725, 1.775, 6.944], [2.504, 6.864, 6.65], [7.392, 6.573, 8.497], [8.006, 0.781, 13.092], [9.443, 1.092, 12.458], [5.65, 3.642, 11.245], [6.426, 0.661, 8.625], [5.421, 0.431, 9.837], [10.258, 2.198, 11.6], [10.016, 9.482, 6.614], [9.395, 3.806, 5.55], [8.989, 5.362, 10.369], [7.356, 2.003, 13.86], [4.868, 9.671, 12.03], [0.58, 0.2, 6.431], [1.678, 0.135, 14.971], [1.262, 1.297, 7.434], [8.175, 3.65, 7.863], [7.003, 2.709, 5.624], [6.271, 4.538, 12.483], [4.44, 4.6, 10.649], [0.353, 3.848, 6.274], [1.536, 0.612, 8.863], [5.041, 6.431, 7.341], [9.313, 1.437, 16.115], [3.737, 4.37, 6.504], [3.614, 8.691, 11.538], [5.783, 1.675, 5.933], [3.136, 2.977, 5.939], [9.474, 2.682, 10.228], [4.432, 2.27, 5.206], [6.821, 3.349, 10.135], [7.929, 3.869, 6.276], [3.306, 5.753, 10.318], [1.454, 0.078, 10.362], [6.676, 9.743, 7.89], [6.801, 7.912, 6.148], [5.627, 1.62, 7.567], [6.175, 0.134, 5.491], [2.81, 8.329, 12.954], [0.434, 5.36, 6.891], [0.163, 8.031, 6.198], [10.155, 8.49, 9.372], [0.368, 9.388, 10.495], [7.454, 7.898, 15.901], [7.054, 0.358, 11.861], [0.928, 6.899, 7.104], [2.892, 5.455, 8.681], [7.207, 5.324, 6.166], [5.53, 0.582, 11.426], [1.296, 4.789, 16.461], [2.306, 4.775, 17.8], [2.102, 5.63, 11.461], [10.049, 2.44, 18.053], [1.549, 0.124, 21.781], [10.294, 8.23, 23.791], [3.226, 9.276, 19.47], [8.651, 10.069, 16.04], [3.297, 1.541, 22.265], [8.446, 9.193, 17.945], [10.352, 1.332, 20.029], [6.798, 0.171, 23.736], [3.427, 1.748, 16.192], [10.295, 6.79, 22.268], [3.056, 9.85, 16.781], [0.521, 3.391, 16.558], [8.651, 5.134, 19.548], [5.045, 7.904, 21.978], [1.584, 7.252, 18.408], [10.2, 7.81, 17.966], [10.063, 8.531, 16.082], [5.046, 9.377, 23.366], [8.557, 5.376, 21.782], [3.296, 0.172, 23.738], [8.543, 7.902, 21.98], [1.625, 0.087, 19.687], [3.27, 1.217, 20.187], [5.126, 6.602, 18.033], [6.792, 8.23, 23.794], [5.046, 2.655, 21.974], [6.797, 5.42, 23.737], [5.046, 4.127, 23.365], [1.492, 5.564, 19.598], [6.684, 1.291, 20.214], [10.299, 5.421, 23.741], [3.296, 5.422, 23.739], [3.297, 8.232, 23.792], [8.557, 0.124, 21.782], [1.548, 5.374, 21.782], [10.298, 0.17, 23.739], [8.538, 10.381, 19.685], [4.728, 3.726, 18.739], [8.546, 2.653, 21.979], [10.459, 9.324, 19.38], [8.4, 3.715, 17.985], [6.866, 6.622, 20.025], [1.545, 7.902, 21.981], [8.512, 4.89, 15.256], [9.149, 6.618, 15.017], [3.294, 6.792, 22.267], [6.794, 6.791, 22.268], [1.546, 9.377, 23.367], [1.254, 0.986, 17.737], [6.072, 3.166, 16.581], [8.315, 1.291, 18.361], [5.051, 0.128, 21.781], [10.298, 2.98, 23.789], [8.546, 9.376, 23.367], [6.794, 2.981, 23.79], [1.549, 2.653, 21.978], [1.548, 4.126, 23.366], [6.633, 2.659, 18.583], [3.298, 2.98, 23.791], [0.286, 6.061, 16.404], [6.847, 7.83, 18.233], [6.795, 1.543, 22.266], [10.245, 6.547, 20.088], [6.739, 0.249, 16.141], [8.549, 4.126, 23.366], [4.972, 10.395, 19.705], [5.16, 1.15, 18.162], [5.181, 5.384, 19.693], [10.297, 1.539, 22.265], [5.047, 5.377, 21.78], [0.011, 4.092, 19.34], [6.384, 8.489, 14.21], [6.894, 4.118, 19.961], [7.9, 3.011, 15.513], [0.208, 6.411, 13.564], [5.093, 2.153, 11.74], [8.104, 9.89, 14.022], [3.438, 7.903, 17.766], [10.465, 5.359, 11.754], [4.004, 3.657, 16.787], [7.864, 6.746, 13.349], [2.941, 9.223, 14.735], [3.346, 6.214, 20.166], [5.28, 9.138, 17.672], [4.7, 9.714, 14.788], [5.063, 0.172, 16.573], [8.558, 6.576, 18.078], [5.316, 6.957, 13.274], [2.504, 4.775, 15.289], [2.294, 6.338, 13.811], [2.857, 7.604, 15.524], [6.748, 9.245, 19.772]]}, "structure_after_r2SCAN": {"cell_angstrom": [10.5, 10.5, 29.0], "elements": "O O O O O Si Si O Si Si Si Si O O O O O O Si O O O Si O Si Si O Si Si O O O O O O Si O O O O Si O O O O Si Si Si O O O Si Si Si O O O O O O O Si O O O Si O O Si Si O O Hf O O O Hf Hf O O O O Hf O O Hf O O Hf O Hf O O O Hf O O O O O Hf Hf O O O O O O O Hf O O O O O O O Hf Hf Hf Hf O O O O O Hf O O Hf Hf O O Hf Hf O O Hf Hf O Hf Hf O O In O In O O O In In In O Ti O O O Ti O O O In O O", "tags": "000111011101001011000011101100111010001100010100101011000010011110001111122112112121112111222211122221122222211211121122211122222212112112111221111111111111111111111", "positions_angstrom": [[0.65, 7.372, 8.659], [7.923, 1.244, 8.888], [8.606, 9.774, 5.875], [1.216, 1.327, 11.246], [2.866, 9.75, 10.595], [8.013, 6.528, 9.971], [7.054, 9.508, 6.317], [6.729, 6.507, 10.951], [8.188, 2.814, 9.28], [6.568, 6.029, 12.496], [3.577, 5.791, 7.25], [2.272, 0.585, 16.156], [9.646, 9.429, 8.182], [1.666, 3.479, 5.323], [8.911, 7.862, 10.18], [0.365, 2.667, 7.421], [0.117, 3.413, 12.441], [3.884, 7.243, 10.538], [6.63, 6.561, 7.053], [2.725, 1.775, 6.944], [2.504, 6.864, 6.65], [7.392, 6.573, 8.497], [8.059, 0.616, 12.904], [9.496, 0.978, 12.317], [5.677, 3.541, 11.231], [6.426, 0.661, 8.625], [5.366, 0.426, 9.781], [10.322, 2.132, 11.544], [10.016, 9.482, 6.614], [9.395, 3.806, 5.55], [9.025, 5.307, 10.266], [7.365, 1.818, 13.664], [4.911, 9.566, 11.922], [0.58, 0.2, 6.431], [1.733, -0.008, 14.739], [1.262, 1.297, 7.434], [8.175, 3.65, 7.863], [7.003, 2.709, 5.624], [6.295, 4.412, 12.48], [4.482, 4.505, 10.612], [0.353, 3.848, 6.274], [1.536, 0.612, 8.863], [5.041, 6.431, 7.341], [9.436, 1.266, 15.793], [3.737, 4.37, 6.504], [3.656, 8.612, 11.406], [5.783, 1.675, 5.933], [3.136, 2.977, 5.939], [9.544, 2.652, 10.177], [4.432, 2.27, 5.206], [6.864, 3.293, 10.143], [7.929, 3.869, 6.276], [3.365, 5.67, 10.281], [1.492, 0.034, 10.338], [6.676, 9.743, 7.89], [6.801, 7.912, 6.148], [5.627, 1.62, 7.567], [6.175, 0.134, 5.491], [2.829, 8.216, 12.785], [0.434, 5.36, 6.891], [0.163, 8.031, 6.198], [10.15, 8.482, 9.372], [0.383, 9.37, 10.493], [7.491, 7.737, 15.735], [7.102, 0.223, 11.666], [0.928, 6.899, 7.104], [2.892, 5.455, 8.681], [7.207, 5.324, 6.166], [5.554, 0.498, 11.36], [1.409, 4.586, 16.187], [2.419, 4.563, 17.522], [2.165, 5.531, 11.421], [10.163, 2.25, 17.763], [1.672, -0.11, 21.472], [10.416, 7.995, 23.482], [3.332, 9.056, 19.203], [8.748, 9.918, 15.828], [3.419, 1.307, 21.955], [8.584, 8.984, 17.704], [10.447, 1.127, 19.736], [6.92, -0.063, 23.427], [3.533, 1.59, 15.93], [10.417, 6.555, 21.958], [3.122, 9.719, 16.561], [0.651, 3.181, 16.259], [8.748, 4.935, 19.232], [5.167, 7.67, 21.668], [1.701, 7.051, 18.149], [10.313, 7.606, 17.722], [10.138, 8.34, 15.828], [5.168, 9.143, 23.057], [8.679, 5.141, 21.473], [3.418, -0.062, 23.428], [8.665, 7.667, 21.671], [1.752, -0.126, 19.392], [3.386, 1.007, 19.882], [5.237, 6.395, 17.718], [6.914, 7.996, 23.485], [5.168, 2.421, 21.665], [6.92, 5.186, 23.427], [5.168, 3.893, 23.056], [1.614, 5.352, 19.294], [6.83, 1.071, 19.9], [10.421, 5.186, 23.432], [3.418, 5.188, 23.43], [3.419, 7.997, 23.483], [8.679, -0.11, 21.473], [1.67, 5.14, 21.473], [10.42, -0.065, 23.43], [8.643, 10.194, 19.39], [4.842, 3.534, 18.425], [8.669, 2.418, 21.67], [10.591, 9.125, 19.114], [8.499, 3.504, 17.676], [6.996, 6.397, 19.707], [1.668, 7.668, 21.672], [8.632, 4.721, 14.972], [9.245, 6.47, 14.837], [3.417, 6.558, 21.957], [6.916, 6.557, 21.958], [1.669, 9.143, 23.058], [1.337, 0.829, 17.475], [6.179, 2.968, 16.287], [8.43, 1.062, 18.014], [5.173, -0.106, 21.472], [10.42, 2.746, 23.48], [8.669, 9.142, 23.057], [6.917, 2.747, 23.481], [1.671, 2.418, 21.668], [1.671, 3.892, 23.057], [6.738, 2.456, 18.28], [3.421, 2.746, 23.482], [0.397, 5.851, 16.183], [6.952, 7.636, 17.904], [6.918, 1.308, 21.957], [10.35, 6.333, 19.771], [6.814, 0.034, 15.897], [8.672, 3.892, 23.057], [5.085, 10.165, 19.403], [5.256, 0.964, 17.9], [5.299, 5.179, 19.382], [10.42, 1.305, 21.956], [5.17, 5.143, 21.471], [0.112, 3.894, 19.025], [6.439, 8.375, 14.052], [7.004, 3.903, 19.659], [8.027, 2.858, 15.248], [0.28, 6.336, 13.406], [5.128, 2.055, 11.736], [8.174, 9.718, 13.811], [3.539, 7.699, 17.481], [10.489, 5.251, 11.646], [4.138, 3.514, 16.458], [7.894, 6.652, 13.234], [2.967, 9.069, 14.531], [3.468, 5.997, 19.858], [5.344, 8.958, 17.408], [4.73, 9.561, 14.575], [5.124, 0.02, 16.311], [8.668, 6.365, 17.749], [5.328, 6.806, 13.219], [2.622, 4.602, 15.023], [2.382, 6.175, 13.595], [2.9, 7.444, 15.322], [6.856, 9.032, 19.47]]}, "run_times": ["melt and quench of 2 cells with the learned potential PET-MAD, 64 runs (165 atoms): 2,012 to 5,506 s each on 4 vCPUs (AMD EPYC, Intel Xeon).", "r²SCAN relaxation, 127 runs (165 atoms): 102 to 1,129 s each on 16 vCPUs (AMD EPYC, Intel Xeon).", "HSE06 single point, 4 runs (165 atoms): 474 to 1,427 s each on 16 vCPUs (AMD EPYC, Intel Xeon)."]}